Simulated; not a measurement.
{"formula": "Na3Ti2VSe6", "space_group": "C2/m", "property": "effective masses", "method": {"name": "r²SCAN without spin–orbit coupling or phonons, as the bare bands' conductivity masses, averaged over each edge's carriers at 300 K", "program": "The DFT code and BoltzTraP2 26.3.1", "known_error": "We have no test on magnets, whose masses depend strongly on the functional."}, "notes": ["A carrier's mass is the harmonic mean over directions.", "The distance to the next band is the least at one k-point, among the states within 0.1 eV of the edge.", "A density-of-states mass is that of one band with both spins which would hold as many carriers.", "The moments are held in their order, which a real crystal may have lost at 300 K. Another order, even of nearly the same energy, can halve or double a heavy mass.", "Values are capped at 50 mₑ. A heavier mass is only rough, and the interpolation's noise can make it far too light.", "Coordinates of k are in the reciprocal axes of the conventional cell.", "The remaining notes are on the crystal's structure and ground state.", "r²SCAN can choose the wrong magnetic order, or give one to a crystal that really has none."], "caution": "Some of these results are doubtful; see the notes after them.", "structure": {"cell": {"a": 6.467, "b": 11.383, "c": 7.232, "beta": 107.41}, "sites": [["Na", "2a", 0, 0, 0], ["Na", "4g", 0, 0.3277, 0], ["Ti", "4h", 0, 0.1518, 0.5], ["V", "2d", 0, 0.5, 0.5], ["Se", "4i", 0.2437, 0, 0.7238], ["Se", "8j", 0.2366, 0.3308, 0.7062]], "relaxed_in": "r²SCAN", "starting_structure": "a calculated one from the Alexandria database"}, "values": {"electron_mass_mₑ": 1.8, "electron_masses_by_direction_mₑ": {"along a": 0.93, "along b": 1.7, "normal to the ab plane": "over 50"}, "electron_density_of_states_mass_mₑ": 1.8, "effective_density_of_conduction_states_at_300_K_per_cm3": 6.1e+19, "conduction_bottom_at": "zone-boundary point k = (0, 1, 0.5)", "distance_to_the_next_conduction_band_of_its_spin_eV": 0.21, "distance_to_the_conduction_bottom_of_the_other_spin_eV": 0.2, "hole_mass_mₑ": 2.1, "hole_masses_by_direction_mₑ": {"at 10° from a": 1.9, "at 10° from the normal to the ab plane": 1.9, "along b": 2.6}, "hole_density_of_states_mass_mₑ": 1.1, "effective_density_of_valence_states_at_300_K_per_cm3": 2.9e+19, "valence_top_at": "zone-boundary point k = (0, 1, 0.5)", "distance_to_the_next_valence_band_of_its_spin_eV": 0.12, "distance_to_the_valence_top_of_the_other_spin_eV": 0.8}, "ground_state": {"method": "r²SCAN", "program": "dft", "energy_above_hull_meV_per_atom": 0, "magnetic_order": "ferromagnetic", "kind_of_order_is_decided_in_this_method": false}, "notes_on_the_results": {"notes": ["Electrons, whose edge lies at the zone-boundary point k = (0, 1, 0.5): 0.93 mₑ along a, 1.71 along b and 71 normal to the ab plane, with a harmonic mean of 1.79. Their density-of-states mass, that of one band with both spins which would hold as many carriers as all their valleys do, is 1.81 mₑ. At the edge's own wavevector, the next band of its spin lies 0.33 eV higher. Among the states within 0.1 eV of the edge, that vertical distance falls to about 0.21 eV. The other spin's edge lies about 0.20 eV higher.", "HSE06 puts the conduction bottom at Γ, so the electrons' masses may differ from these.", "HSE06 puts the valence top at zone-boundary point k = (0, 1, 0), so the holes' masses may differ from these.", "The gap of these bands, 0.19 eV, is well under HSE06's, 0.87, but HSE06 can overstate the gaps of such compounds, so either may be the nearer.", "The real crystal may be a metal, without these band edges.", "The remaining notes are on the crystal's structure and ground state.", "The magnetic order is undecided, since the lowest states are too close to rank with confidence.", "The gap depends on the order: in r²SCAN and on the same k-points, another state, with opposed spins and no net moment, has a gap that is 0.11 eV wider.", "Calculated moments can open a gap as narrow as this crystal's in one that is really a metal, as r²SCAN's do in TaSe₂, though a real gap may also be wider."]}, "run_times": {"this_property": ["r²SCAN single point with band energies, 5 runs (12 atoms, 160 k-points, spin-polarised): from 18 s (bands at 262 k-points) to 79 s (bands at 279 k-points) on 16 vCPUs, summing to 3.9 min.", "BoltzTraP2, band interpolation and Boltzmann transport (12 atoms, 10 bands, 581 irreducible k-points): 9 s on 4 vCPUs (AMD EPYC).", "Together these used 63 vCPU-minutes."]}}